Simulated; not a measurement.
{"formula": "SrZrO3", "space_group": "Pnma", "property": "an insulator's quasiparticle gap, with spin–orbit coupling", "method": {"name": "G₀W₀ with spin–orbit coupling, starting from the crystal as relaxed in r²SCAN", "program": "dft", "run_in": "G₀W₀ with spin–orbit coupling", "as_run": ["G₀W₀ from r²SCAN, by the DFT code, on the structure that r²SCAN relaxed in the DFT code, with the screening's full dependence on frequency and without phonons. Each band edge is then moved as spin–orbit coupling moves it in r²SCAN."], "by_quantity": ["band gap, least direct gap: G₀W₀ from r²SCAN, plus r²SCAN's shift by spin–orbit coupling"], "in_general": "One step of many-body perturbation theory corrects the band edges, usually r²SCAN's. With elements beyond Ni, each then moves as spin–orbit coupling moves it in r²SCAN. Excitons and phonons are left out. On 23 heavy-atom crystals it missed measured gaps by 0.2 eV on average and 0.9 at worst, mostly too wide. Beyond those, CsF's was 0.8 too narrow. Copper's filled d levels make gaps about 1 eV too narrow, probably partly because our basis is incomplete. The DFT code calculates the quasiparticle levels, and r²SCAN's with and without the coupling. Our own scripts extrapolate the first in plane waves and k-points, interpolate them onto the crystal's denser bands, and add the coupling's effect.", "caveats": ["No parameter was fitted to measurement, but r²SCAN is G₀W₀'s usual start here because it came nearest to measured gaps in tests, which may have included this crystal."]}, "notes": ["G₀W₀ from r²SCAN, by the DFT code, on the structure that r²SCAN relaxed in the DFT code, with the screening's full dependence on frequency and without phonons. Each band edge is then moved as spin–orbit coupling moves it in r²SCAN."], "caution": "Some of these results are doubtful; see the notes after them.", "structure": {"cell": {"a": 5.839, "b": 8.209, "c": 5.794}, "sites": [["Sr", "4c", 0.0303, 0.25, 0.4933], ["Zr", "4a", 0, 0, 0], ["O", "4c", 0.4814, 0.25, 0.5744], ["O", "8d", 0.2147, 0.5393, 0.7145]], "relaxed_in": "r²SCAN", "starting_structure": "a measured one from the Crystallography Open Database"}, "values": {"band_gap_by_G₀W₀_plus_r²SCAN's_shift_by_spin–orbit_coupling_in_eV": 5.89, "least_direct_gap_by_G₀W₀_plus_r²SCAN's_shift_by_spin–orbit_coupling_in_eV": 5.93, "excess_of_the_least_direct_gap_over_the_band_gap_by_G₀W₀_plus_r²SCAN's_shift_by_spin–orbit_coupling_in_eV": 0.03}, "notes_on_the_results": {"notes": ["Band gap in G₀W₀, with spin–orbit coupling: 5.89 eV, indirect, from the zone-boundary point k = (0.5, 0, 0.5) to Γ. The least direct gap is 5.93 eV, at Γ. Other k-points, in another valley or along a flat band, lie so near an edge in energy that whether the gap is direct is too close to tell. Taken at face value, the valence band is 0.01 eV lower at a point near k = (0, 0.08, 0.12) than at the zone-boundary point k = (0.5, 0, 0.5). Here k is in the reciprocal axes of the conventional cell. Without the coupling the band gap is 5.90 eV. The steps and the error that follow are of that gap.", "In r²SCAN, G₀W₀'s two edge states lie 4.29 eV apart. With bare exact exchange in place of r²SCAN's exchange and correlation they would lie 14.6 eV apart, so screening takes back 8.7 eV. The quasiparticles' weights Z are 0.76 at the top and 0.82 at the bottom.", "Convergence: 27 k-points, with the screening and the empty bands cut off at 100 eV, give an unconverged 5.55 eV. Extrapolating the mesh, from 8 and 27 points, changes that by +0.01 eV. Extrapolating the basis, by runs with harder PAW files and cutoffs of up to 260 eV on a coarser mesh, and by a remainder that is fitted to higher cutoffs in small cells, changes it by +0.35 eV. An edge lies between the mesh's points, where the correction is interpolated. The numerical error is about ±0.08 eV, mostly from the basis."], "on_the_method": {"caveats": ["An edge lies between the mesh's points, where the correction is interpolated. The numerical error is about ±0.08 eV, mostly from the basis."], "uncertainty_of_the_calculation": {"band gap": "0.08 eV"}}}, "run_times": {"this_calculation": ["G₀W₀@r²SCAN quasiparticle energies with their ground state, 4 runs (20 atoms): from 10 s (2 k-points, 711 bands, 100 eV screening cutoff) to 35 s (2 k-points, 1,417 bands, 165 eV screening cutoff) on 4 vCPUs (AMD EPYC), summing to 94 s.", "G₀W₀@r²SCAN quasiparticle energies with their ground state, 2 runs (20 atoms): 41 s (3×3×3 k-mesh, 711 bands, 100 eV screening cutoff) and 66 s (2 k-points, 2,724 bands, 260 eV screening cutoff) on 16 vCPUs (AMD EPYC).", "r²SCAN single point with band energies, 2 runs (20 atoms, 36 k-points): 7 s (bands at 8 k-points) and 9 s (bands at 2 k-points) on 4 vCPUs.", "r²SCAN+SOC single point with band energies (20 atoms, 36 k-points, with a search for the band edges over many further k-points): 16 s on 16 vCPUs (AMD EPYC).", "Together these used 40 vCPU-minutes."]}}